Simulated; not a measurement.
{"property": "core-level binding energies and their shifts (XPS)", "surface": "bare Si(100), with buckled dimers (p(2×2))", "species": "SnCl4 (tin tetrachloride), after a reaction on the surface. It is split into Cl2Sn (bonded to the surface's Si) and 2 × Cl (bonded to the surface's Si). Within the adsorbate 2 Sn–Cl bonds opened.", "structure_from": "r²SCAN+rVV10 in our DFT code relaxed it, after a search with a learned potential. That search was for the whole adsorbate and met this product on the way, so other products may lie lower, and the barrier to it wasn't calculated. In that functional it lies at -5.21 eV from the clean slab and the free adsorbate.", "series": ["Core levels of the products of the adsorption of the compounds MCl4 on bare Si(100), with buckled dimers (p(2×2)), changing the central atom M", "Core levels of the products of the adsorption of SnCl4 on Si(100), changing how the surface is ended"], "slab": "The slab was cut from the bulk crystal, with 7 atomic layers and an H-capped back. The lowest 2 layers and their H are held. Here its cell has 56 Si, 16 H, Sn and 4 Cl in all, on 1.18 nm², which makes 0.85 of the added species per nm². The p(2×2) buckling stands in for the real face's closely related c(4×2).", "definition": "A binding energy is the energy that takes one electron out of that atom's core shell, with the other electrons relaxed and the nuclei held, as in the main line of an X-ray photoelectron spectrum (XPS). It counts from the clean face's vacuum level, with the substrate's own lines held where they are on the clean face, as spectra are aligned in practice. A measured spectrum counts from the sample's Fermi level, and so lies several eV lower, so it's the distances between the lines here, the substrate's included, that compare with one. A shift is this line less the other, so that a positive one is a higher binding energy. Its initial-state part is the change in the depth of the shell's Kohn–Sham level without a hole, and its final-state part is the rest, which is negative where the hole is better screened. Satellites, multiplets and vibrations are left out.", "method": "Plane-wave PAW DFT in VASP 6.6.1, in r²SCAN, HSE06 and PBEsol, all on that one structure, with a cutoff of 450 eV, real-space projectors, Gaussian smearing of 0.05 eV, a shifted 2×2 mesh, and the Coulomb kernel cut off across the vacuum. The PAW files are Si_GW, H, Sn_d and Cl_GW. Each energy is the difference of two self-consistent total energies, with and without the hole (ΔSCF). The hole is spherical and has no spin, and the rest of the core is frozen. The runs have no spin. The electron leaves the slab. Our own classical correction turns the thin slab, with a hole in every cell, into a thick solid with one hole. It treats the hole as a charge in a layered dielectric (after Komsa and Pasquarello, Phys. Rev. Lett. 110, 095505, 2013), whose permittivity is the slab's own answer to a field in r²SCAN. With a hole the bands' fillings are held, with few or no empty bands, so VASP's warnings of too few bands and of their order are expected. The energy is minimised until a step gains under 3 meV, or for at most 16 steps (twice, if those still gain over 30), in PBEsol from the ground state's orbitals, and then in each other functional from the last one's. That aims at the state which grows out of the ground state, though where the hole pulls an empty level down, electrons can drift into it. HSE06 took one point of that mesh, plus r²SCAN's change from there to the whole mesh. Charges are Bader's, from critic2, and count the hole's own. They're only a rough guide to a shift, since a hole makes its atom's basin swell, and the border between two atoms of one element moves easily. So a species' gain of Bader electrons overstates what the hole draws from the slab, most of all where its atom is bonded to the surface. A bond here is a distance within about 0.4 Å of the sum of two covalent radii.", "scale": "The calculation gives only differences, so each functional is made to match one measured line of each element, which no shift depends on: Sn 3d5/2 at 484.9 eV from the Fermi level in white tin (as given by the X-Ray Data Booklet), with HSE06 made to match r²SCAN on SnMe4 gas instead; Cl 2p3/2 at 207.39 eV in HCl gas (as given by Beach, 1985); Si 2p3/2 at 107.1 eV in SiH4 gas (our estimate from the 107.3 eV that Ozaki et al., 2016 give for Si 2p, which we take for the doublet's centre). ", "known_errors": "Our lab check was on bare and ended faces of Si, Ge, diamond and SiC, small organic molecules on Si and Ge, and bare III–V faces. r²SCAN missed 31 measured shifts between two lines of one element in one sample by 0.12 eV on average, or 25% of their mean size (HSE06 by 0.12 eV and PBEsol by 0.14 eV), and by 0.6 at most, and had the right sign in 24 of the 25 of 0.2 eV or more. It missed 6 distances between lines of unlike elements by 0.17 eV on average, or 0.06% (HSE06 by 0.16 eV and PBEsol by 0.24 eV), and by 0.3 at most. In a change of those from one species or surface to another it missed by 0.23 eV, or 25% of the changes' mean size. That met our own marks. It had no case like this one, with such a species on this sort of substrate, so these values' errors may be larger. The scale of Sn is set in a metallic crystal, and carries over to other materials less well. On such scales r²SCAN's binding energies of gases were off from measurements by -0.1 to +0.1 eV for Sn, -1.2 to -0.3 eV for Ti, -1.1 to -0.3 eV for Cr, +0.3 to +0.4 eV for Fe and +0.2 to +0.9 eV for Co (at most 0.3%), and no other element was tested. A distance between such a line and another element's has that error too, and shifts between like compounds should be surer. On the molecules by which we chose the PAW files, r²SCAN's shifts differed on average from those of all-electron PySCF, whose whole core relaxes, by 0.03 eV for Sn (1%; 5 molecules; 0.17 eV in the final-state part alone), 0.09 eV for Cl (3%; 7 molecules; 0.03 eV in the final-state part alone) and 0.18 eV for Si (7%; 6 molecules; 0.11 eV in the final-state part alone). In tests on a few insulators and semiconductors, a line moved by 0.03 eV on average and 0.16 at most with the holes twice as far apart, at the same coverage (21 holes, in PBEsol); by 0.03 eV on average and 0.10 at most with a thicker slab (9 holes, in PBEsol); by 0.01 eV on average and 0.08 at most with a finer k-mesh (15 holes, in PBEsol); by 0.03 eV on average and 0.13 at most with a cutoff of 600 eV and exact projectors (9 holes, in r²SCAN). No shift of a surface species from a free molecule was checked against measurements, and such a one also has the error of the face's vacuum level. The lines are for this coverage, and include the field of the species in the other cells. In three PBEsol tests outside metals, a quarter of the coverage moved a line by 0.14 to 0.37 eV, or 14 to 27% of the species' change to the vacuum level. A line also depends on its structure: bonds 0.02 Å shorter moved one molecule's Hf 4f by 0.22 eV.", "substrate": {"about": "Its own lines are of a hole on one atom near the clean slab's middle, which is only 4 Å under its outermost atoms, moved by their initial-state shifts to the mean of that element's atoms there.", "binding_energy_eV": {"Si 2p3/2": {"r²SCAN": 104.24, "HSE06": 104.29, "PBEsol": 104.34}}, "standard_deviation_of_those_atoms'_levels_in_r²SCAN_eV": {"Si": 0.17}, "electronic_permittivity_in_the_slab's_middle_in_r²SCAN": 12.6, "change_of_the_vacuum_level_from_the_clean_face's_in_r²SCAN_eV": -0.27}, "lines": [{"line": "Sn 3d5/2", "atom": "Sn1", "which_is": "Sn in Cl2Sn, bonded to 2 Cl, and to Si of the surface", "atoms_like_it_with_itself": 1, "bond_lengths_ang": {"Cl": [2.71, 2.74], "surface Si": [2.7]}, "height_over_the_clean_face's_outermost_heavy_atom_ang": 2.0, "doubt": "Its energy was slow to settle, probably as electrons drifted into a level that the hole pulls down. So every functional's value may include some or all of that transfer, and a measured line may be split, or lie higher. ", "binding_energy_eV": {"r²SCAN": 491.81, "HSE06": 491.98, "PBEsol": 491.53}, "shifts": [{"from": "free SnCl4's Sn bonded to 4 Cl", "eV": {"r²SCAN": -3.19, "HSE06": -3.08, "PBEsol": -3.19}, "initial-state_part_in_r²SCAN_eV": -0.65, "final-state_part_in_r²SCAN_eV": -2.54}], "in_r²SCAN": {"bader_charge_without_and_with_the_hole_e": [0.89, 0.89], "species'_gain_of_bader_electrons_with_the_hole": 0.79, "correction_for_the_hole's_images_already_included_eV": 2.44}}, {"line": "Cl 2p3/2", "atom": "Cl2", "which_is": "Cl in Cl2Sn, bonded to Sn, and to Si of the surface", "atoms_like_it_with_itself": 2, "bond_lengths_ang": {"Sn": [2.74], "surface Si": [2.29]}, "height_over_the_clean_face's_outermost_heavy_atom_ang": 1.4, "binding_energy_eV": {"r²SCAN": 204.27, "HSE06": 204.2, "PBEsol": 204.18}, "shifts": [{"from": "free SnCl4's Cl bonded to Sn", "eV": {"r²SCAN": -2.01, "HSE06": -2.08, "PBEsol": -2.08}, "initial-state_part_in_r²SCAN_eV": 0.21, "final-state_part_in_r²SCAN_eV": -2.22}], "in_r²SCAN": {"bader_charge_without_and_with_the_hole_e": [-0.71, -0.06], "species'_gain_of_bader_electrons_with_the_hole": 0.28, "range_of_the_like_atoms'_initial-state_shifts_from_this_one_eV": [0.0, 0.25], "correction_for_the_hole's_images_already_included_eV": 2.55}}, {"line": "Cl 2p3/2", "atom": "Cl3", "which_is": "Cl, bonded to Si of the surface", "atoms_like_it_with_itself": 2, "bond_lengths_ang": {"surface Si": [2.09]}, "height_over_the_clean_face's_outermost_heavy_atom_ang": 1.6, "binding_energy_eV": {"r²SCAN": 204.15, "HSE06": 204.1, "PBEsol": 204.06}, "shifts": [{"from": "free SnCl4's Cl bonded to Sn", "eV": {"r²SCAN": -2.12, "HSE06": -2.18, "PBEsol": -2.2}, "initial-state_part_in_r²SCAN_eV": -0.35, "final-state_part_in_r²SCAN_eV": -1.77}], "in_r²SCAN": {"bader_charge_without_and_with_the_hole_e": [-0.77, -0.04], "species'_gain_of_bader_electrons_with_the_hole": 0.18, "correction_for_the_hole's_images_already_included_eV": 2.6}}, {"line": "Si 2p3/2", "atom": "Si4", "which_is": "surface Si bonded to 3 Si, and to Cl of the species", "atoms_like_it_with_itself": 4, "bond_lengths_ang": {"Si": [2.35, 2.36, 2.41], "species Cl": [2.09]}, "height_over_the_clean_face's_outermost_heavy_atom_ang": -0.3, "binding_energy_eV": {"r²SCAN": 105.13, "HSE06": 105.2, "PBEsol": 105.13}, "shifts": [{"from": "the substrate's own line", "eV": {"r²SCAN": 0.88, "HSE06": 0.91, "PBEsol": 0.79}, "initial-state_part_in_r²SCAN_eV": 0.68, "final-state_part_in_r²SCAN_eV": 0.2}], "in_r²SCAN": {"bader_charge_without_and_with_the_hole_e": [0.6, -0.52], "range_of_the_like_atoms'_initial-state_shifts_from_this_one_eV": [-0.01, 0.2], "correction_for_the_hole's_images_already_included_eV": 2.41}}, {"line": "Si 2p3/2", "atom": "Si5", "which_is": "surface Si bonded to 3 Si, and to Sn of the species", "atoms_like_it_with_itself": 1, "bond_lengths_ang": {"Si": [2.35, 2.36, 2.4], "species Sn": [2.7]}, "height_over_the_clean_face's_outermost_heavy_atom_ang": -0.3, "binding_energy_eV": {"r²SCAN": 104.38, "HSE06": 104.47, "PBEsol": 104.47}, "shifts": [{"from": "the substrate's own line", "eV": {"r²SCAN": 0.13, "HSE06": 0.17, "PBEsol": 0.13}, "initial-state_part_in_r²SCAN_eV": 0.2, "final-state_part_in_r²SCAN_eV": -0.07}], "in_r²SCAN": {"bader_charge_without_and_with_the_hole_e": [-0.14, -1.28], "correction_for_the_hole's_images_already_included_eV": 2.43}}], "agreement_of_the_functionals": {"shifts_whose_sign_they_agree_on": 5, "shifts_whose_sign_they_disagree_on": 0, "their_mean_span": "0.08 eV, or 5% of the shifts' mean size"}, "clean_face's_top_atoms'_binding_energies_in_r²SCAN_eV": ["Si bonded to 3 Si, 0.0 Å deep: 103.74", "Si bonded to 4 Si, 1.5 Å deep: 104.27", "Si bonded to 3 Si, 0.7 Å deep: 104.46"], "structure": {"about": "In Å, with z along the outward normal. The atoms with lines are numbered, and the rest of the species and the slab's nearest atoms follow.", "cell_ang": [[10.872, 0.0, 0.0], [0.0, 10.872, 0.0], [0.0, 0.0, 22.0]], "atoms": ["Sn1 0.00 0.00 0.00", "Cl2 2.22 -1.50 -0.60", "Cl3 2.60 -7.43 -0.39", "Si4 2.25 -6.80 -2.35", "Si5 -0.41 1.26 -2.34", "Cl -2.16 -1.57 -0.49", "Cl -0.01 -4.65 -0.38", "Si 0.52 -5.12 -2.34", "Si -3.26 -1.22 -2.44", "Si 3.25 -2.38 -2.44", "Si -1.43 -0.41 -3.65", "Si 1.32 -8.58 -3.57", "Si 4.06 -5.72 -3.42", "Si -2.14 2.89 -2.71", "Si 2.74 -4.58 -4.99", "Si 0.04 -7.28 -5.05", "Si -2.71 0.97 -5.01", "Si 1.40 -3.29 -3.56"]}, "run_times": ["the ground state of a slab in VASP, in PBEsol and then r²SCAN, with its answer to a field (77 atoms): 523 s on 16 vCPUs (AMD EPYC).", "the ground state of a slab in VASP, in PBEsol and then r²SCAN and then HSE06 (77 atoms): 432 s on 16 vCPUs (AMD EPYC).", "a core hole of a slab in VASP, in PBEsol and then r²SCAN, 5 runs (77 atoms): 191 to 342 s each on 16 vCPUs (AMD EPYC, Intel Xeon).", "a core hole of a slab in VASP, in PBEsol and then r²SCAN and then HSE06, 5 runs (77 atoms): 296 to 443 s each on 16 vCPUs (AMD EPYC, Intel Xeon)."]}